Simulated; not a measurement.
{"formula": "NiIr3Si2", "space_group": "Pmc2_1", "property": "Mössbauer parameters", "of": {"nucleus": "193Ir"}, "method": {"name": "r²SCAN", "program": "dft", "known_error": "These runs use the DFT code's usual PAW data, as the ground state did."}, "notes": ["The hyperfine field rests on the calculated magnetic order, leaves out its orbital and dipolar parts, which can be as large, and isn't given as a value. It has hardly been tested at this nucleus, and may be several times off.", "Spin–orbit coupling is left out, which can move the gradients at and beside Ir. In our tests it moved some heavy elements' by next to nothing, and Bi's in Bi₂Se₃ by over half.", "The gradients are those of the magnetic state, whose order, uneven filling of the orbitals or slight distortion can give a site a gradient or an asymmetry that the structure's symmetry forbids.", "Where the asymmetry is near 1, the signs and Vzz's axis say little."], "caution": "The crystal's structure or ground state is in some doubt; see the notes after the results.", "structure": {"cell": {"a": 3.917, "b": 7.467, "c": 5.309}, "sites": [["Ni", "2a", 0, 0.0446, 0], ["Ir", "2a", 0, 0.3128, 0.3708], ["Ir", "2b", 0.5, 0.169, 0.7002], ["Ir", "2b", 0.5, 0.4466, 0.0556], ["Si", "2a", 0, 0.3482, 0.822], ["Si", "2b", 0.5, 0.1434, 0.2472]], "relaxed_in": "r²SCAN", "starting_structure": "a calculated one from the Alexandria database"}, "values": {"sites": {"Ir1": {"isomer_shift_mm_per_s": -0.44, "quadrupole_splitting_mm_per_s": 1.24, "Vzz_1e21_V_per_m2": 7.34, "asymmetry": 0.79, "Vzz_axis": "towards a neighbouring Si", "contact_hyperfine_field_T": null}, "Ir2": {"isomer_shift_mm_per_s": -0.39, "quadrupole_splitting_mm_per_s": 1.32, "Vzz_1e21_V_per_m2": 7.55, "asymmetry": 0.92, "Vzz_axis": "at 45° to its shortest bond (to Si)", "contact_hyperfine_field_T": null}, "Ir3": {"isomer_shift_mm_per_s": -0.85, "quadrupole_splitting_mm_per_s": 0.87, "Vzz_1e21_V_per_m2": 5.07, "asymmetry": 0.83, "Vzz_axis": "at 61° to its shortest bond (to Si)", "contact_hyperfine_field_T": null}}, "mean_isomer_shift_mm_per_s": -0.56}, "ground_state": {"method": "r²SCAN", "program": "dft", "energy_above_hull_meV_per_atom": 74, "magnetic_order": "antiferromagnetic", "kind_of_order_is_decided_in_this_method": false}, "notes_on_the_results": {"notes": ["The parameters are for atoms at rest. Velocities are for the γ ray of 73 keV. The splitting has the sign of eQVzz, for the ground level's tabulated quadrupole moment Q of +751 mb (Stone, IAEA, INDC(NDS)-0833, 2021). A site's number counts its element's sites in the structure's order.", "At Ir1 the calculation gives a contact hyperfine field of size 5.7 T.", "At Ir2 the calculation gives a contact hyperfine field of size 0.9 T.", "At Ir3 the calculation gives a contact hyperfine field of size 1.1 T.", "By Löwdin's projections in the DFT code, Ir1's d orbitals hold 8.10 electrons, and dxy + dx²−y² − (dxz + dyz)/2 − dz² is +0.01, with z along the axis of Vzz; Ir2's d orbitals hold 8.14 electrons, and dxy + dx²−y² − (dxz + dyz)/2 − dz² is +0.02, with z along the axis of Vzz; Ir3's d orbitals hold 8.06 electrons, and dxy + dx²−y² − (dxz + dyz)/2 − dz² is −0.07, with z along the axis of Vzz. These counts move charge from anions to cations, so they compare only between sites with like neighbours, and to about 0.03 electron. A positive imbalance makes Vzz more positive, but uneven p orbitals, which aren't counted, often outweigh it.", "The isomer shift is against Ir metal, from the density at the nucleus by a straight line that is fitted to the measured shifts of 7 sites. So few sites make the known error itself unsure, and five of them are complex ions, which we calculated in salts of our own choice.", "The remaining notes are on the crystal's structure and ground state.", "Another structure of this formula, one from OQMD in space group P-4m2, lies 40 meV per atom below the crystal.", "The magnetic order is undecided, since the lowest states are too close to rank with confidence. Only some starts reach its moments, and DFT often gives such a metal moments that the real one lacks, so this one's may not be real.", "Spin–orbit coupling takes the ground state's largest spin moment from 0.25 to 0.16 μB."]}, "run_times": {"this_property": ["r²SCAN single point with electric field gradients (24 atoms, 594 k-points, spin-polarised): 5.0 min on 16 vCPUs (Intel Xeon).", "r²SCAN single point with electric field gradients on a coarser k-mesh as a check (24 atoms, 280 k-points, spin-polarised): 82 s on 16 vCPUs (Intel Xeon).", "r²SCAN single point (24 atoms, 280 k-points, spin-polarised): 3.1 min on 16 vCPUs (Intel Xeon).", "Together these used 2.5 vCPU-hours."]}}